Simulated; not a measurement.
{"film": "amorphous In–Ga–Zn oxide (In:Ga:Zn = 1:3:6)", "defect": "an oxygen vacancy", "method": "Plane-wave PAW DFT in VASP 6.6.1, with the potentials In_d, Ga_d_GW, Zn, O and H, at 450 eV, in a periodic amorphous cell of about 72 metal atoms, made self-consistent at the one k-point (¼, ¼, ¼). Each run begins with a rough one in PBEsol, which in a charged cell gives a BRMIX warning, as it starts from neutral atoms. Every run is a single point at a structure that r²SCAN relaxed in our DFT code, in a cell that a learned potential had quenched. A defect's structure is a minimum from a search about one site. It needn't be the lowest there, nor its charge the stable one. The cell has one defect for about 100 O, and a uniform background cancels any charge. Its O are matched to the perfect film's by the least movement, which also names any vacant site, and a distance from the defect is from the nearest of that site and its H. r²SCAN and LAK are meta-GGAs, and HSE06 is a screened hybrid. A quadrupole coupling, as NMR sees it, is C_Q = eQV_zz/h, where V_zz is the largest principal value in size of the electric field gradient at the nucleus, with the atoms at rest and no spin. η is that tensor's asymmetry, from 0 to 1, and near 1 the sign of C_Q means little. Q is 2.85783 for ²H, −25.58 for ¹⁷O, 772 for ¹¹⁵In, 107 for ⁷¹Ga and 122 for ⁶⁷Zn, in mb (Pyykkö, Mol. Phys. 116, 1328, 2018), the last good to 8%. The cores are frozen, so their polarisation is left out. The atoms described are any H, any hydroxyl's O, the nearest metal to any H on metal and, where electrons are trapped, the nearby metal or pair of metals whose spheres gain most s electrons in r²SCAN. Beside an H, those must also match the metals that hold the electrons in our DFT code. If that leaves no O or no metal, the most changed one is added, which is that within 4 Å whose 1s level the defect moves most, up or down. In, Ga and Zn count as bonded to O within 2.65, 2.35 and 2.5 Å, and to H within 2.45, 2.2 and 2.25, and H to O within 1.3.", "film's_making": "The film is modelled by 8 cubic, periodic and stoichiometric cells of 154 atoms, with no surface and no hydrogen of their own. A learned potential cooled each from a melt, at 10 K/ps from 1,900 to 700 K, at no pressure. r²SCAN relaxed the cells to zero pressure, though a cube keeps a shear stress of about 1 GPa, and aged them: it put a vacancy (neutral, and +2) or a proton at each O, or a hydride beside each metal atom, relaxed, undid that and relaxed again, and kept any form that was over 0.04 eV lower with no O–O or metal–metal bond. A wider search can still find lower ones. A sputtered or ALD film isn't made so, and its structure may differ.", "known_errors": "Against PySCF's r²SCAN with all electrons in 11 small molecules, the gradients at In, Ga and Zn were on average 10 to 12% too small with the usual potentials, and 2 to 4% with semicore ones, which free the next s and p shells. With either they were about 4% too small at O, and 3% too large at H. In four cells of amorphous InGaZnO₄, semicore potentials raised In's by 10%, Ga's by 9% and Zn's by 4%. No value here is corrected for that. In five defects' cells with the usual potentials, a cutoff of 600 eV or four k-points moved an element's in r²SCAN by under 1% on average. No larger cell was tried, and no second code has repeated a film.", "lab_check": "Against seven measured couplings of Zn, Ga and O in crystalline oxides and hydroxides, r²SCAN's median miss was 20%, which misses our bar of 15%, LAK's 20% and HSE06's 18%. r²SCAN's were 20 to 26% too small at three Ga, 43% at the one Zn, and up to 17% too large at three O. With semicore potentials, which we tried afterwards, its median miss was 18%. We found none at In or H, or in a film.", "series": "Quadrupole couplings: oxygen vacancies in amorphous In–Ga–Zn oxide (In:Ga:Zn = 1:3:6)", "cell": {"name": "cell 2, site 127", "atoms_with_no_defect": "In7 Ga21 Zn42 O84", "side_Å": 12.38, "film's_density_g/cm³": 5.44}, "charge": "0", "metals_about_the_vacant_site_in_the_perfect_film": "GaZn3", "atoms_within_4_Å_of_the_defect_or_described_below,_by_their_numbers_in_this_cell,_xyz_in_Å": "the vacant site: 0.00 0.00 0.00; Ga 27: -0.34 -0.18 1.53; Zn 38: -1.03 1.03 -0.72; Zn 43: 1.50 1.12 0.05; Zn 32: -1.29 -1.70 -1.33; O 119: -2.04 -0.86 1.61; O 75: -2.54 -0.19 -1.46; O 109: -0.06 1.20 2.70; O 130: 0.38 -1.77 2.36; O 133: 2.87 -0.11 0.83; O 78: -0.59 1.27 -2.64; O 152: 0.13 -1.87 -2.54; O 105: -1.97 2.55 0.18; Zn 66: 0.67 -3.09 0.88; O 85: 2.14 1.99 -1.54; O 89: -1.12 -3.15 -0.08; O 84: 1.10 3.12 0.62; Zn 40: -0.60 2.85 1.78; Zn 50: 2.03 -1.84 -2.08; O 137: 2.10 -2.99 -0.43; Zn 58: 0.21 -0.23 -3.68", "nuclei": [{"nucleus": "¹⁷O of atom 75", "is": "the most changed O within 4 Å", "neighbours_(and_how_many_O_each_metal_has)": "Ga at 1.90 Å (4 O), Zn at 1.96 Å (3 O), Zn at 2.03 Å (5 O), Zn at 2.07 Å (3 O)", "from_the_defect_Å": 2.93, "in_the_perfect_film": "Ga at 1.88 Å (4 O), Zn at 2.02 Å (4 O), Zn at 2.03 Å (5 O), Zn at 2.05 Å (4 O)", "moved_from_there_Å": 0.04, "in_the_perfect_film_in_r²SCAN": {"C_Q_MHz": 3.01, "η": 0.46}, "C_Q_MHz": {"r²SCAN": 3.13, "LAK": 2.99, "HSE06": 3.22}, "η": {"r²SCAN": 0.74, "LAK": 0.76, "HSE06": 0.73}}, {"nucleus": "⁷¹Ga of atom 27", "is": "a metal with a share of the trapped electrons", "neighbours": "O at 1.83, 1.83 and 1.93 Å; nearest metal Zn at 2.64 Å", "from_the_defect_Å": 1.58, "in_the_perfect_film": "O at 1.79, 1.80, 1.87 and 1.87 Å; nearest metal Zn at 3.11 Å", "moved_from_there_Å": 0.3, "s_electrons_gained_in_r²SCAN": 0.06, "in_the_perfect_film_in_r²SCAN": {"C_Q_MHz": -17.5, "η": 0.37}, "C_Q_MHz": {"r²SCAN": 16.4, "LAK": 17.2, "HSE06": 17.1}, "η": {"r²SCAN": 0.73, "LAK": 0.58, "HSE06": 0.68}}], "other_atoms_within_4_Å": {"columns": "the atom (and its neighbours), its distance from the defect in Å, C_Q in MHz in the perfect film in r²SCAN, the same here in r²SCAN, LAK and HSE06, and η here in r²SCAN", "rows": ["Zn 38 (3 O, was 4 O) 1.62 -16.7 14.4 15.1 15.2 0.54", "Zn 43 (3 O, was 4 O) 1.87 18.4 19.6 20.1 20.2 0.66", "Zn 32 (3 O, was 4 O) 2.52 20.4 48.9 49.8 49.5 0.02", "O 119 (Ga2Zn) 2.74 4.66 4.61 4.34 4.79 0.96", "O 109 (GaZn2) 2.95 4.69 3.92 3.63 4.09 0.79", "O 130 (Ga3Zn) 2.97 -2.01 -2.29 -2.23 -2.34 0.81", "O 133 (GaZn2) 2.99 5.47 5.59 5.28 5.74 0.20", "O 78 (GaZn3) 2.99 3.79 3.73 3.54 3.81 0.39", "O 152 (Zn4) 3.16 1.87 2.24 2.21 2.26 0.86", "O 105 (GaZn3) 3.23 3.43 3.35 3.21 3.45 0.93", "Zn 66 (4 O) 3.28 -14.7 -13.9 -14.1 -14.4 0.62", "O 85 (InGaZn) 3.31 5.30 5.32 4.93 5.54 0.30", "O 89 (Zn4) 3.34 0.72 -1.03 -1.04 -1.02 0.65", "O 84 (InZn3) 3.37 -2.63 -2.81 -2.70 -2.92 0.47", "Zn 40 (5 O) 3.41 15.0 15.3 15.6 15.5 0.37", "Zn 50 (4 O) 3.44 48.5 47.7 48.7 47.9 0.34", "O 137 (Zn4) 3.68 2.60 2.31 2.19 2.43 0.85", "Zn 58 (5 O, was 4 O) 3.70 19.3 -18.4 -18.8 -19.1 0.74"]}, "run_times": ["r²SCAN ground state, with core levels and field gradients, in VASP, 2 runs (153 to 154 atoms): 357 to 397 s each on 16 vCPUs (Intel Xeon).", "LAK ground state, with core levels and field gradients, in VASP (153 atoms): 607 s on 16 vCPUs (AMD EPYC).", "HSE06 ground state, with core levels and field gradients, in VASP (153 atoms): 3,220 s on 16 vCPUs (AMD EPYC)."]}